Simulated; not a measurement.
{"formula": "Ta2C", "space_group": "Pbcn", "property": "Bader charges", "method": {"name": "r²SCAN, with Bader's analysis of the density", "program": "our DFT code", "known_error": "In our tests on over 100 crystals, our DFT code's and VASP's mean charges of an element differed by 0.01 e in the median, and by about 0.3 e at most, in perchlorates, where our DFT code's match a calculation with all the electrons."}, "notes": ["A Bader charge is not an oxidation state: in a salt it's usually smaller, and in an alloy it also counts how the atoms share the space.", "Our own script averages the atoms' charges, and gives any maximum of the density on a bond between two like atoms of a non-metal or metalloid to those atoms.", "Electrons between the atoms, as in an electride, count as an atom's unless the density has a maximum there.", "The values leave out spin–orbit coupling."], "structure": {"cell": {"a": 4.911, "b": 6.25, "c": 5.387}, "sites": [["Ta", "8d", 0.2432, 0.121, 0.0776], ["C", "4c", 0, 0.3803, 0.25]], "relaxed_in": "r²SCAN", "starting_structure": "a calculated one from the Alexandria database"}, "values": {"mean_charges_e": {"Ta": 1.05, "C": -2.1}, "mean_basin_volumes_Å3": {"Ta": 15.0, "C": 11.3}}, "ground_state": {"method": "r²SCAN", "program": "our DFT code", "energy_above_hull_meV_per_atom": 51, "magnetic_order": "none"}, "notes_on_the_results": {"notes": ["The remaining notes are on the crystal's structure and ground state.", "The crystal lies 51 meV per atom above another structure of this formula, a measured one (COD 8101059) in space group P-3m1."]}, "run_times": {"this_property": ["Our DFT code, r²SCAN single point with Bader charges (12 atoms, 500 k-points): 51 s on 4 vCPUs (AMD EPYC)."]}}